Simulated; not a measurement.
{"title": "ClF₃ breaking its Cl–F bond, on bare bixbyite In₂O₃(111)", "sort": "an etchant's dissociation", "process": "chemical etching, by neutral molecules or atoms in a vacuum, with no ions, light or solvent", "equation": "the surface + ClF₃(g) → ClF₂ (on 1 In and 1 O) + F (on 2 In)", "notation": "A star marks an atom that is bound to the rest of the solid, a dot a dangling bond, and (g) one molecule or atom in the gas.", "surface": "bare bixbyite In₂O₃(111).", "molecules": ["ClF₃, chlorine trifluoride"], "series": [{"series": "A molecule breaks one of its bonds on a bare surface (the surface: bare bixbyite In₂O₃(111))", "what_changes": "the etchant", "here": "ClF₃"}, {"series": "A molecule breaks one of its bonds on a bare surface (the etchant: ClF₃)", "what_changes": "the surface and its site", "here": "bare bixbyite In₂O₃(111)"}], "method": {"slab": "The slab was cut from the bulk crystal, with 3 trilayers, of which the lowest is held. Its back is bare and relaxed. For this record DFT relaxed all but the 40 held atoms of the slab's 120 (In₄₈O₇₂), in a periodic cell of 14.32 by 14.32 Å at 120° (1.78 nm²) that is 25 Å high. The cell's sides and the held atoms' places were set beforehand, with our DFT code, another plane-wave PAW code.", "dft": "Plane-wave PAW DFT in VASP 6.6.1, with a cutoff of 500 eV, the Γ point alone, Gaussian smearing of 0.01 eV and a dipole correction. Each gas is one molecule in a box, at the same cutoff. The PAW datasets are VASP's Cl_h, F_GW_new, In_d and O_GW_new, whose projectors are applied in real space on slabs. Structures were converged on r²SCAN+rVV10's own forces, to 0.03 eV/Å unless a doubt says otherwise, by our optimiser, in which a learned potential only chooses the next point. Each energy is then a single point from a fresh start, with its total moment held at a whole number. Where a closed shell on a slab had orbitals that polarise easily, or a narrow gap, a start with opposed moments was tried too, and a triplet if that won, if the gap was narrow or, in r²SCAN+rVV10, if one atom had filled and empty levels close together. A molecule with a small gap was tried at other total moments. Other methods began from r²SCAN+rVV10's moments, and on a slab kept an open shell's total. The lowest state is given, and that search can miss a lower one. The values in HSE06-D3(BJ), rev-vdW-DF2 and RPBE are such single points on r²SCAN+rVV10's structures, and not those methods' own minima or saddles. RPBE has no dispersion term, so can put a state that dispersion binds, as it does a large adsorbed molecule, far too high. Short launches in RPBE start each run, seed its spins, and print the charges of r²SCAN+rVV10's orbitals, which they then hold still. Their energies and forces, of which VASP can warn, aren't used. HSE06's exact exchange is on VASP's coarser grid (PRECFOCK = Fast), which by an estimate puts about 1% of such cases off by 0.02 to 0.05 eV, or over 10% of a small value.", "search": "Paths were searched with the potential PET-MAD (PET-MAD-S 1.6, learned from r²SCAN without spin), with D3(BJ) added. From 16 choices of reacting atoms it relaxed 144 poses with the bonds half made, tried to climb from 19 of them to saddles, and drove the bonds from 10 other starts, and found 13 paths, repeats included. 4 of the lowest paths were then tried in DFT. The record gives one that runs downhill from the gas if there is one, and otherwise the lowest, preferring those without side reactions. Each saddle has a negative curvature in DFT, and was followed down on both sides. A lower path, or another reaction altogether, may exist. Any barrier between the gas and the path's start wasn't searched for in DFT. Beside those counts, a second search from 40 new starts, with another learned potential, offered DFT no further path. The lowest product was sought from poses of the whole gas, and then by 205 relaxations in another learned potential, with the fragments set down at random sites or as in like cases' products. DFT relaxed 5 of the forms that those searches gave. The times that are listed leave out those searches' runs on the potentials.", "zero_point_terms": "They are harmonic, from the vibrations of 12 atoms at and around the reacting bonds, with all the others held. DFT's are from central differences of 0.03 Å, which soften the turning of an X–H, so that a free H₂'s or HF's reads up to about 200i cm⁻¹. "}, "known_errors": ["This sort of step hasn't been checked against measurements. Where 17 saddles from the same search were set against experiments, mostly for small molecules on silicon and metals, r²SCAN+rVV10's energy from the gas was off by 0.38 eV on average (70% of their mean size), and too low in 16. These checks, and any counts of repeated searches, are from calculations in our DFT code, another code. The quickest 26 of 28 steps that were searched afresh in both codes had the same sort of outcome, though in one a search found only a part of the path. Their r²SCAN+rVV10 barriers and other energies differed by a mean 0.018 eV (under 2%), and by at most 0.05 eV but for two reaction energies (0.13 and 0.28 eV), whose searches probably found different products. The other 2 weren't compared.", "In a random 44 steps with a whole barrier, a harder search from another seed moved that by a mean 0.04 eV (3%), and lowered no highest saddle by over 0.05 eV, but in two it found only a barrier 0.3 or 0.5 eV (5 or 48%) higher. Of eight with a partial or stray path, it lowered one by 1.05 eV (75% of those barriers' mean). Of 11 with no barrier, it gave a saddle in one. ", "Energies are electronic ones, extrapolated to no smearing, with no zero-point, thermal or entropy terms and no spin–orbit coupling. They hold for this slab and coverage, and the slab's size wasn't varied for this case.", "The usual search tries only some starts, at nearby pairs of sites, so for a dissociation it can miss a much easier route, such as an attack from another side or by a farther atom."], "doubts": ["Some of these results are doubtful; see the notes after them."], "reacting_bonds": {"mechanism_searched": "One Cl–F bond parts. The halves were drawn towards open atoms of the surface, but are free to end anywhere, or to part further.", "site_and_mechanism": "with F drawn to In and Cl to O", "bonds_to_break": ["F123–Cl121"], "pairs_that_the_search_drew_together": ["In103–F123", "O115–Cl121"]}, "outcome": "One saddle was found on the path. The lowest product found with no other bond of the gas parted, no halogen in an anion's site and no new bond between anions is another form of ClF₂ (on 1 In and 1 O) + F (on 2 In). DFT also met a lower product, in which F123 has taken O119's site, for a reaction energy of -4.06 eV in r²SCAN+rVV10.", "values": [{"quantity": "barrier", "definition": "The energy of the saddle less that of the path's start.", "eV": {"HSE06-D3(BJ)": 0.87, "rev-vdW-DF2": 0.85, "RPBE": 1.08}, "zero_point_term_to_add_eV": {"r²SCAN+rVV10": -0.01}}, {"quantity": "saddle's energy from the gas", "definition": "The energy of the saddle less that of the reactants apart. It's negative where the saddle lies below the gas's level.", "eV": {"HSE06-D3(BJ)": -0.32, "rev-vdW-DF2": -0.5, "RPBE": 0.47}, "zero_point_term_to_add_eV": {"r²SCAN+rVV10": 0.01}}, {"quantity": "reverse barrier", "definition": "The energy of the saddle less that of the path's end.", "eV": {"r²SCAN+rVV10": 2.29, "HSE06-D3(BJ)": 2.49, "rev-vdW-DF2": 2.08, "RPBE": 2.31}, "agreement": "The slab's 3 methods with dispersion span 0.41 eV, or 18% of r²SCAN+rVV10's value.", "zero_point_term_to_add_eV": {"r²SCAN+rVV10": -0.01}}, {"quantity": "adsorption energy, as an adduct", "definition": "The energy of the path's start less that of the reactants apart. It's negative where the gas binds, and includes the adduct's new bond (O115–Cl121 at 1.96 Å). Only places near the reacting sites were searched.", "eV": {"r²SCAN+rVV10": -1.51, "HSE06-D3(BJ)": -1.19, "rev-vdW-DF2": -1.35, "RPBE": -0.61}, "agreement": "The slab's 3 methods with dispersion agree on the sign, and span 0.32 eV, or 21% of r²SCAN+rVV10's value. RPBE, without dispersion, has the same sign as r²SCAN+rVV10.", "zero_point_term_to_add_eV": {"r²SCAN+rVV10": 0.01}}, {"quantity": "reaction energy", "definition": "The energy of the path's end less that of the reactants apart. It's negative where the step releases energy. The product is the minimum in which this path ends, and may not be the lowest.", "eV": {"r²SCAN+rVV10": -3.02, "HSE06-D3(BJ)": -2.81, "rev-vdW-DF2": -2.58, "RPBE": -1.84}, "agreement": "The slab's 3 methods with dispersion agree on the sign, and span 0.44 eV, or 15% of r²SCAN+rVV10's value. RPBE, without dispersion, has the same sign as r²SCAN+rVV10.", "zero_point_term_to_add_eV": {"r²SCAN+rVV10": 0.02}}, {"quantity": "reaction energy to the lowest product found", "definition": "The energy of the same bond's splitting, to the lowest product of a separate search over sites and conformers, which a learned potential proposed and DFT relaxed. No path to that product was calculated. This case's series take this value. The lowest product also has In103–O118 parted, which its energy includes.", "eV": {"r²SCAN+rVV10": -3.29, "HSE06-D3(BJ)": -3.15, "rev-vdW-DF2": -2.79, "RPBE": -1.99}, "agreement": "The slab's 3 methods with dispersion agree on the sign, and span 0.50 eV, or 15% of r²SCAN+rVV10's value. RPBE, without dispersion, has the same sign as r²SCAN+rVV10."}], "rate_constants": {"about": "log₁₀ of rates in s⁻¹ over one saddle at one site, by harmonic transition-state theory. Each takes its method's energies, and r²SCAN+rVV10's quantum vibrations of the atoms that the zero-point terms cover, with those under 50 cm⁻¹ raised to that. The spread is that of the methods with dispersion. It isn't the whole error, since tunnelling, other paths, anharmonic motion and the other atoms' entropy are left out. None is given where a barrier is too low for the theory, or from a molecule that the method binds by under 3kT. They haven't been checked against measurements, and aren't rates of growth or etching.", "tables": [{"of": "From the gas over the saddle. It's for a free site and an ideal gas at 1 Torr, and holds while adsorbed molecules mostly desorb again. None is given where they would mostly fill the site.", "rates": [{"celsius": 250, "log10_per_second": {"r²SCAN+rVV10": null, "HSE06-D3(BJ)": 3.3, "rev-vdW-DF2": null, "RPBE": -4.3}}, {"celsius": 600, "log10_per_second": {"r²SCAN+rVV10": null, "HSE06-D3(BJ)": 2.5, "rev-vdW-DF2": 3.5, "RPBE": -2.1}}]}, {"of": "From the path's start over the saddle. The molecule can desorb instead, so this doesn't rank gases by how readily they react.", "rates": [{"celsius": 25, "log10_per_second": {"r²SCAN+rVV10": -1.0, "HSE06-D3(BJ)": -2.5, "rev-vdW-DF2": -2.1, "RPBE": -6.0}, "spread_in_decades": 1.5}, {"celsius": 250, "log10_per_second": {"r²SCAN+rVV10": 4.7, "HSE06-D3(BJ)": 3.8, "rev-vdW-DF2": 4.1, "RPBE": 1.8}, "spread_in_decades": 0.9}, {"celsius": 600, "log10_per_second": {"r²SCAN+rVV10": 7.7, "HSE06-D3(BJ)": 7.2, "rev-vdW-DF2": 7.3, "RPBE": 6.0}, "spread_in_decades": 0.5}]}, {"of": "Backwards from the path's end over the saddle.", "rates": [{"celsius": 25, "log10_per_second": {"r²SCAN+rVV10": -26.3, "HSE06-D3(BJ)": -29.8, "rev-vdW-DF2": -22.9, "RPBE": -26.6}, "spread_in_decades": 6.9}, {"celsius": 250, "log10_per_second": {"r²SCAN+rVV10": -9.7, "HSE06-D3(BJ)": -11.7, "rev-vdW-DF2": -7.7, "RPBE": -9.9}, "spread_in_decades": 4.0}, {"celsius": 600, "log10_per_second": {"r²SCAN+rVV10": -0.9, "HSE06-D3(BJ)": -2.1, "rev-vdW-DF2": 0.3, "RPBE": -1.0}, "spread_in_decades": 2.4}]}]}, "notes": ["In the potential, 8 of the 13 paths that were found reached the product with no saddle."], "states": {"about": "All of these are r²SCAN+rVV10's, unless a key names another method. An atom's number is its place in the cell, and a bonded neighbour is any atom within about 1.3 times the sum of the covalent radii, which at a saddle can be a mere contact. Energies count from the surface before the step, with any arriving gas far away. An imaginary wavenumber is from DFT's curvature along a direction that the optimiser's model gave, so its size is roughly a lower limit. A slab's gap and edges are those of the whole thin slab at its k-points, surface states and underside included, so they aren't the material's own. Where a molecule has no bound empty level, its LUMO is a state of its box. The dipole is the whole cell's, and is positive where its positive end is on top. Bader's charges are from VASP's smooth valence density, in basins that critic2 found, and in tests lay up to 0.23 e from those of our DFT code (about 6% of Si's, and 10% of H's). ", "in_order": [{"state": "the surface before the step", "is": "a minimum", "bonded_neighbours_Å": {"In103": "O118 2.11, O83 2.14, O115 2.16, O85 2.16, O88 2.17", "O115": "In106 2.10, In103 2.16, In98 2.16"}, "bader_charges_e": {"In103": 1.86, "O115": -1.24}, "gap_eV": {"r²SCAN+rVV10": 1.39, "HSE06-D3(BJ)": 2.35}, "band_edges_from_the_vacuum_eV": {"r²SCAN+rVV10": {"highest_filled": -6.52, "lowest_empty": -5.13}, "HSE06-D3(BJ)": {"highest_filled": -7.22, "lowest_empty": -4.87}}, "dipole_e_Å": -0.04}, {"state": "the arriving gas", "is": "a molecule of ClF₃", "lengths_Å": {"F123–Cl121": 1.61}, "bonded_neighbours_Å": {"F123": "Cl121 1.61"}, "bader_charges_e": {"Cl121": 1.3, "F123": -0.36}, "homo_lumo_gap_eV": {"r²SCAN+rVV10": 3.45, "HSE06-D3(BJ)": 5.15}}, {"state": "the path's start", "is": "a minimum", "energy_eV": -1.51, "lengths_Å": {"F123–Cl121": 1.74, "In103–F123": 5.2, "O115–Cl121": 1.96}, "bonded_neighbours_Å": {"In103": "O118 2.09, O83 2.13, O88 2.13, O85 2.14, O115 2.26", "O115": "Cl121 1.96, In98 2.21, In103 2.26, In106 2.28", "F123": "Cl121 1.74"}, "bader_charges_e": {"In103": 1.87, "O115": -1.06, "Cl121": 1.14, "F123": -0.45, "sum over the atoms from the gas": -0.38}, "gap_eV": {"r²SCAN+rVV10": 1.42, "HSE06-D3(BJ)": 2.38}, "dipole_e_Å": -0.64, "other_bonds_since_the_reactants": "In106–F122 formed"}, {"state": "the saddle", "is": "a saddle", "lengths_Å": {"F123–Cl121": 1.93, "In103–F123": 2.86, "O115–Cl121": 1.76}, "bonded_neighbours_Å": {"In103": "O85 2.06, O118 2.08, O88 2.12, O83 2.13, Cl121 2.62", "O115": "Cl121 1.76, In106 2.25, In98 2.28", "F123": "Cl121 1.93"}, "bader_charges_e": {"In103": 1.88, "O115": -0.94, "Cl121": 1.04, "F123": -0.59, "sum over the atoms from the gas": -0.59}, "gap_eV": {"r²SCAN+rVV10": 1.41, "HSE06-D3(BJ)": 2.38}, "dipole_e_Å": -0.61, "other_bonds_since_the_reactants": "In106–F122 formed, and In103–O115 parted"}, {"state": "the path's end", "is": "a minimum", "energy_eV": -3.02, "lengths_Å": {"F123–Cl121": 4.04, "In103–F123": 2.25, "O115–Cl121": 1.59}, "bonded_neighbours_Å": {"In103": "O118 2.09, O85 2.10, O88 2.12, O83 2.23, O115 2.45, F123 2.25", "O115": "Cl121 1.59, In98 2.38, In103 2.45", "F123": "In99 2.24, In103 2.25"}, "bader_charges_e": {"In103": 1.96, "O115": -0.86, "Cl121": 1.13, "sum over the atoms from the gas": -0.7}, "gap_eV": {"r²SCAN+rVV10": 1.4, "HSE06-D3(BJ)": 2.37}, "dipole_e_Å": -0.13, "other_bonds_since_the_reactants": "In99–F123 and In106–F122 formed, and In106–O115 parted"}]}, "structures": {"about": "Positions in Å of the reacting groups and the atoms that hold them, with the vacuum along +z. The minima and saddles are r²SCAN+rVV10's. The slab is periodic in its plane, so two bonded atoms may be printed a cell apart."}, "notes_on_the_results": {"doubts": ["Another proposed path, which might be lower, came to nothing in DFT. It reacted in another way first."]}, "run_times": ["search for the step's paths with the learned potential PET-MAD and D3(BJ) (124 atoms): 4,339 s on 16 vCPUs (AMD EPYC).", "starts for a second search with the learned potential PET-MAD and D3(BJ) (124 atoms): 408 s on 8 vCPUs (AMD EPYC).", "searches for saddles and their ends with a learned potential, and not DFT (124 atoms): 182 s on one shared H100.", "r²SCAN+rVV10 relaxation in VASP, with the learned potential PET-MAD choosing the steps, 9 runs (120 to 124 atoms): 666 to 8,267 s each on 32 vCPUs (AMD EPYC, Intel Xeon).", "r²SCAN+rVV10 single point in VASP, after a rough start in RPBE, 12 runs (120 to 124 atoms): 486 to 5,980 s each on 32 vCPUs (AMD EPYC, Intel Xeon).", "r²SCAN+rVV10 relaxation of a molecule in VASP, with the learned potential PET-MAD choosing the steps (4 atoms): 225 s on 8 vCPUs (Intel Xeon).", "r²SCAN+rVV10 single point of a molecule in VASP, after a rough start in RPBE (4 atoms): 160 s on 8 vCPUs (AMD EPYC).", "r²SCAN+rVV10 search for saddles and their ends in VASP, with the learned potential PET-MAD choosing the steps (124 atoms): 70,907 s on 32 vCPUs (AMD EPYC).", "rev-vdW-DF2 single point in VASP, after a rough start in RPBE, 5 runs (120 to 124 atoms): 440 to 698 s each on 16 vCPUs (AMD EPYC).", "RPBE single point in VASP, after a rough start in RPBE, 5 runs (120 to 124 atoms): 366 to 631 s each on 16 vCPUs (AMD EPYC).", "HSE06-D3(BJ) single point in VASP, after a rough start in RPBE, 5 runs (120 to 124 atoms): 1,444 to 2,151 s each on 32 vCPUs (AMD EPYC, Intel Xeon).", "rev-vdW-DF2 single point of a molecule in VASP, after a rough start in RPBE (4 atoms): 90 s on 8 vCPUs (AMD EPYC).", "RPBE single point of a molecule in VASP, after a rough start in RPBE (4 atoms): 54 s on 8 vCPUs (AMD EPYC).", "HSE06-D3(BJ) single point of a molecule in VASP, after a rough start in RPBE (4 atoms): 32 s on 8 vCPUs (AMD EPYC).", "r²SCAN+rVV10 force constants by finite differences in VASP, 4 runs (120 to 124 atoms): 11,474 to 16,457 s each on 32 vCPUs (AMD EPYC).", "r²SCAN+rVV10 force constants by finite differences in VASP (4 atoms): 661 s on 8 vCPUs (AMD EPYC)."]}